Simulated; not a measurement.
{"material": "amorphous SiO₂/largely crystalline HfO₂ with an oxide layer of 50% Ga and 50% In", "family": "dipole layers between amorphous silica and largely crystalline hafnia", "design": {"dopant": "Ga", "codopant": "In", "share": 50}, "added_cations_1e14_per_cm2": {"Ga": 3.63, "In": 3.63}, "method": "Learned potentials made this structure. NEP89 quenched the two films, and PET-MAD relaxed them, and then, with every mass set to 25 u, melted the middle of the stack at 5000 K, held it at 3200 K for 4.5 ps, cooled it to 1400 K in 9 ps and then to 100 K, and relaxed it. r²SCAN at 500 eV (PAW, Γ point, dipole correction) then relaxed it for up to 12 steps, towards 0.12 eV/Å. Atoms tagged 0 stayed where the potentials put them, and those tagged 2 moved as one body. The undoped stacks' and crystalline oxides' values were calculated beforehand in the DFT code, with the same PAW files. A threshold shift is the vacuum step of a blank, which is the same stack with a layer of HfO₂, less this stack's.", "check_against_measurements": "This method missed its check: for six elements, differences between mean shifts were 0.32 V off, where 0.25 was allowed and predicting no change gives 0.44. That supports a large change's direction, and not its size. The other quantities are unchecked. No measured shift was compared for Ga. No measured shift was compared for In.", "limits": "There is no silicon channel, gate metal or fixed charge, and the layer was put at the interface by hand. The potentials have no explicit long-range electrostatics. PET-MAD's energies favour large dipoles more than r²SCAN's do, so it probably exaggerates differences between layers. The slab's free faces can set its gap. The melt's height is fixed by an assumed volume for each oxide, which the added thickness mostly repeats.", "note": "This is one small glass. Its step scatters from glass to glass by 0.6 to 1.2 V, depending on the layer, so only the mean of many is a prediction. A state's shares are as the DFT code divides it among the atoms, and another division would give other shares.", "zero_of_the_shifts": "The blank only adds HfO₂ to HfO₂, which should shift nothing, yet its vacuum step lies 0.26 ± 0.05 V from that of the stack with no layer, for an unknown cause. So the zero of these shifts is unsure by about that much, and those from the blank were mostly more negative than the measured ones. This layer's mean shift is negative from the blank and positive from the stack with no layer, so the calculation doesn't show which way it moves a threshold.", "threshold_shift_of_all_cells_V": {"mean": -0.091, "standard_error": 0.069, "cells": 128, "mean_from_the_stack_with_no_layer": 0.173}, "r2SCAN": {"vacuum_step_hafnia_less_silica_eV": -1.728, "slab_gap_eV": 3.159, "highest_filled_state_shares": {"Si": 0.0, "O": 0.94, "Hf": 0.0, "In": 0.03, "Ga": 0.02}, "lowest_empty_state_shares": {"Si": 0.02, "O": 0.55, "Hf": 0.06, "In": 0.29, "Ga": 0.09}, "threshold_shift_V": 0.567, "largest_force_left_eV_per_angstrom": 0.116, "dopants": {"Ga": {"effective_coordination_number": 4.08, "oxygen_bond_angstrom": 1.879, "share_of_its_oxygens_on_Si": 0.14, "share_of_its_oxygens_on_Hf": 0.57}, "In": {"effective_coordination_number": 4.71, "oxygen_bond_angstrom": 2.12, "share_of_its_oxygens_on_Si": 0.19, "share_of_its_oxygens_on_Hf": 0.69}}, "Si_O_Si_bridges": 44, "oxygens_on_one_Si": 8, "O_O_bonds": 0}, "structure_from_the_learned_potentials": {"cell_angstrom": [10.5, 10.5, 29.0], "elements": "Si Si O O Si O Si O Si Si O O O O O O Si O O Si O O Si O O O O O Si O O O O Si O O Si Si O O Si O Si Si O O Si Si O O O O O O Si O O O O O O O Si O O Si O Si Si O O Si O O O O O O Hf O Hf O O O Hf O O O O O O O Hf O O Hf O O O Hf O Hf Hf Hf Hf O Hf O Hf Hf O Hf O O O O O Hf O O Hf Hf O O Hf Hf O O O O O O O O O Hf Hf O O O Hf O Hf Hf O In In O O O Ga O In O O In O O Ga O O O Ga Ga", "tags": "01010000111000011101111001001111111001100001110001010110001110011110111022211112211121111122122211112122122121122121211221212111121112221121111211111111111111111111", "positions_angstrom": [[4.026, 0.804, 6.116], [9.019, 4.186, 10.848], [7.85, 9.579, 5.269], [8.188, 5.324, 11.728], [6.425, 9.243, 6.027], [7.815, 1.216, 8.483], [9.622, 6.257, 5.945], [5.628, 2.714, 8.763], [4.939, 7.85, 10.858], [2.911, 2.454, 10.685], [1.533, 5.406, 11.636], [0.784, 2.546, 5.424], [5.471, 4.987, 5.476], [0.204, 5.222, 5.244], [9.85, 6.064, 7.563], [5.321, 7.666, 9.284], [6.932, 2.067, 9.563], [1.919, 9.878, 9.481], [6.724, 6.075, 7.537], [6.367, 6.466, 9.009], [10.024, 4.652, 9.644], [3.642, 3.81, 10.19], [1.009, 4.064, 12.378], [9.876, 7.841, 5.598], [8.093, 5.905, 5.435], [4.924, 9.415, 11.181], [2.8, 4.302, 5.364], [1.184, 4.244, 7.437], [7.722, 6.826, 11.333], [6.395, 1.093, 10.737], [1.688, 6.114, 9.131], [2.157, 1.927, 9.348], [3.94, 1.379, 11.247], [4.746, 4.037, 9.047], [5.705, 5.156, 9.682], [3.598, 0.368, 7.649], [8.024, 10.09, 8.393], [2.002, 6.587, 10.665], [7.769, 6.806, 9.713], [4.524, 2.376, 5.959], [1.084, 0.961, 5.728], [5.212, 10.276, 5.643], [9.383, 9.387, 5.839], [8.876, 9.494, 11.379], [10.002, 3.612, 11.995], [8.682, 3.914, 15.622], [1.238, 4.073, 5.825], [2.177, 0.593, 8.438], [4.113, 4.438, 7.616], [8.907, 3.146, 19.106], [6.049, 7.687, 5.628], [3.528, 7.055, 11.058], [2.629, 0.649, 5.247], [8.172, 9.56, 9.905], [5.19, 0.45, 11.628], [6.734, 9.429, 7.629], [9.28, 9.691, 7.444], [1.032, 0.646, 7.315], [7.922, 3.173, 10.228], [1.944, 2.825, 11.902], [1.07, 7.864, 10.924], [10.432, 10.447, 5.146], [4.257, 4.004, 6.059], [8.139, 10.302, 12.547], [4.638, 4.743, 13.928], [1.337, 9.462, 10.952], [10.362, 10.086, 11.194], [0.467, 5.274, 8.457], [9.58, 5.127, 16.203], [8.758, 7.931, 11.857], [2.353, 9.845, 12.124], [6.55, 6.152, 5.942], [5.349, 9.802, 23.042], [7.814, 8.383, 21.699], [2.799, 9.926, 23.155], [3.607, 2.923, 19.908], [5.931, 2.591, 18.793], [10.487, 1.208, 21.088], [4.566, 1.283, 19.355], [10.322, 9.954, 23.198], [9.65, 1.38, 22.845], [0.535, 8.893, 14.457], [0.091, 8.278, 21.169], [0.737, 1.085, 17.424], [9.417, 4.717, 22.712], [1.148, 6.471, 19.264], [2.845, 2.843, 15.504], [6.121, 4.869, 17.936], [3.418, 8.314, 17.291], [0.931, 3.029, 19.353], [2.91, 6.584, 23.083], [7.838, 4.531, 21.528], [7.608, 9.923, 17.48], [0.414, 3.042, 22.992], [8.283, 6.409, 23.173], [6.57, 9.988, 21.472], [5.986, 8.367, 17.216], [3.884, 6.533, 19.016], [5.278, 5.009, 21.052], [2.392, 6.487, 17.572], [5.378, 1.327, 21.236], [4.87, 8.309, 19.016], [4.053, 8.266, 22.593], [1.743, 3.038, 21.466], [7.306, 0.535, 14.123], [2.566, 8.293, 21.179], [1.455, 9.989, 21.549], [6.436, 6.087, 15.533], [4.105, 1.08, 22.846], [9.951, 1.345, 18.954], [0.16, 4.736, 21.146], [9.476, 8.058, 22.75], [0.223, 6.469, 23.054], [6.238, 10.134, 19.315], [2.644, 4.831, 21.238], [3.036, 6.047, 15.63], [5.631, 1.77, 23.854], [4.574, 4.515, 19.179], [8.264, 1.337, 17.512], [8.501, 2.989, 23.554], [6.78, 6.358, 21.656], [10.098, 4.845, 19.168], [7.889, 0.899, 22.124], [5.975, 0.067, 15.938], [4.173, 4.967, 22.747], [7.094, 6.6, 17.555], [0.765, 8.32, 17.31], [3.042, 4.573, 17.849], [7.446, 2.378, 13.702], [3.33, 3.044, 22.917], [3.623, 9.928, 19.219], [9.003, 10.001, 19.107], [3.213, 10.271, 15.617], [5.402, 6.796, 23.03], [2.584, 1.175, 21.325], [1.537, 6.493, 21.485], [7.409, 3.219, 17.564], [1.054, 9.906, 19.448], [5.862, 4.322, 23.534], [5.223, 8.384, 21.007], [2.173, 10.036, 17.729], [5.466, 0.456, 13.238], [10.087, 8.209, 19.063], [6.691, 2.836, 22.614], [8.466, 9.706, 15.604], [2.429, 9.123, 13.984], [1.896, 2.905, 17.41], [8.631, 5.227, 17.619], [9.179, 6.533, 19.794], [6.159, 7.158, 11.758], [2.88, 4.433, 14.634], [6.076, 2.837, 16.052], [4.44, 1.593, 15.735], [9.569, 6.533, 15.474], [1.211, 4.355, 13.94], [6.75, 4.105, 14.513], [8.604, 8.053, 17.58], [6.521, 7.006, 19.436], [9.89, 8.369, 15.703], [4.41, 8.137, 14.396], [0.478, 4.792, 17.066], [3.413, 1.338, 17.646], [4.727, 9.116, 15.929], [4.756, 6.377, 14.799]]}, "structure_after_r2SCAN": {"cell_angstrom": [10.5, 10.5, 29.0], "elements": "Si Si O O Si O Si O Si Si O O O O O O Si O O Si O O Si O O O O O Si O O O O Si O O Si Si O O Si O Si Si O O Si Si O O O O O O Si O O O O O O O Si O O Si O Si Si O O Si O O O O O O Hf O Hf O O O Hf O O O O O O O Hf O O Hf O O O Hf O Hf Hf Hf Hf O Hf O Hf Hf O Hf O O O O O Hf O O Hf Hf O O Hf Hf O O O O O O O O O Hf Hf O O O Hf O Hf Hf O In In O O O Ga O In O O In O O Ga O O O Ga Ga", "tags": "01010000111000011101111001001111111001100001110001010110001110011110111022211112211121111122122211112122122121122121211221212111121112221121111211111111111111111111", "positions_angstrom": [[4.026, 0.804, 6.116], [9.001, 4.191, 10.832], [7.85, 9.579, 5.269], [8.175, 5.328, 11.736], [6.425, 9.243, 6.027], [7.815, 1.216, 8.483], [9.622, 6.257, 5.945], [5.628, 2.714, 8.763], [4.931, 7.852, 10.841], [2.886, 2.466, 10.683], [1.523, 5.402, 11.592], [0.784, 2.546, 5.424], [5.471, 4.987, 5.476], [0.204, 5.222, 5.244], [9.85, 6.064, 7.563], [5.322, 7.66, 9.274], [6.928, 2.07, 9.549], [1.917, 9.833, 9.419], [6.724, 6.075, 7.537], [6.362, 6.455, 9.006], [10.026, 4.663, 9.651], [3.616, 3.811, 10.166], [0.973, 4.083, 12.35], [9.876, 7.841, 5.598], [8.093, 5.905, 5.435], [4.91, 9.42, 11.151], [2.8, 4.302, 5.364], [1.184, 4.244, 7.437], [7.718, 6.834, 11.328], [6.39, 1.09, 10.714], [1.686, 6.135, 9.111], [2.11, 1.906, 9.378], [3.937, 1.404, 11.221], [4.742, 4.033, 9.042], [5.696, 5.152, 9.686], [3.598, 0.368, 7.649], [8.024, 10.09, 8.393], [1.998, 6.596, 10.644], [7.764, 6.791, 9.714], [4.524, 2.376, 5.959], [1.084, 0.961, 5.728], [5.212, 10.276, 5.643], [9.383, 9.387, 5.839], [8.865, 9.5, 11.348], [9.982, 3.596, 11.968], [8.608, 3.994, 15.424], [1.238, 4.073, 5.825], [2.177, 0.593, 8.438], [4.113, 4.438, 7.616], [8.788, 3.245, 18.92], [6.049, 7.687, 5.628], [3.522, 7.06, 11.046], [2.629, 0.649, 5.247], [8.134, 9.535, 9.896], [5.17, 0.456, 11.579], [6.734, 9.429, 7.629], [9.28, 9.691, 7.444], [1.032, 0.646, 7.315], [7.903, 3.191, 10.207], [1.945, 2.852, 11.923], [1.068, 7.868, 10.931], [10.432, 10.447, 5.146], [4.257, 4.004, 6.059], [8.146, 10.343, 12.501], [4.59, 4.852, 13.748], [1.317, 9.467, 10.886], [10.342, 10.09, 11.112], [0.467, 5.274, 8.457], [9.501, 5.217, 15.991], [8.746, 7.945, 11.855], [2.335, 9.921, 12.028], [6.55, 6.152, 5.942], [5.195, 9.908, 22.85], [7.66, 8.488, 21.508], [2.645, 10.031, 22.963], [3.504, 3.029, 19.733], [5.813, 2.652, 18.537], [10.331, 1.327, 20.897], [4.444, 1.393, 19.151], [10.168, 10.059, 23.006], [9.496, 1.485, 22.653], [0.482, 8.932, 14.287], [-0.062, 8.372, 20.981], [0.625, 1.173, 17.229], [9.264, 4.822, 22.52], [1.027, 6.571, 19.067], [2.807, 2.949, 15.326], [6.065, 4.96, 17.801], [3.326, 8.413, 17.111], [0.819, 3.13, 19.151], [2.756, 6.689, 22.891], [7.685, 4.636, 21.336], [7.512, 10.02, 17.328], [0.26, 3.148, 22.8], [8.129, 6.514, 22.981], [6.416, 10.093, 21.28], [5.893, 8.436, 17.037], [3.772, 6.623, 18.832], [5.133, 5.104, 20.864], [2.303, 6.582, 17.389], [5.224, 1.432, 21.044], [4.758, 8.405, 18.827], [3.9, 8.371, 22.402], [1.59, 3.144, 21.274], [7.285, 0.636, 14.021], [2.412, 8.398, 20.987], [1.301, 10.094, 21.357], [6.385, 6.171, 15.379], [3.952, 1.185, 22.654], [9.836, 1.441, 18.754], [0.007, 4.834, 20.953], [9.322, 8.164, 22.558], [0.069, 6.574, 22.862], [6.117, 10.224, 19.126], [2.49, 4.936, 21.047], [3.009, 6.161, 15.461], [5.477, 1.875, 23.662], [4.468, 4.604, 18.982], [8.177, 1.432, 17.318], [8.347, 3.094, 23.362], [6.626, 6.463, 21.464], [9.986, 4.936, 18.964], [7.735, 1.004, 21.932], [5.914, 0.174, 15.847], [4.019, 5.072, 22.556], [7.017, 6.692, 17.396], [0.676, 8.423, 17.131], [2.942, 4.664, 17.654], [7.385, 2.458, 13.504], [3.176, 3.149, 22.725], [3.501, 10.027, 19.038], [8.891, 10.098, 18.936], [3.157, 10.368, 15.46], [5.248, 6.901, 22.838], [2.43, 1.28, 21.133], [1.383, 6.598, 21.293], [7.318, 3.32, 17.354], [0.926, 10.017, 19.264], [5.708, 4.427, 23.342], [5.063, 8.501, 20.822], [2.073, 10.132, 17.552], [5.432, 0.481, 13.191], [9.982, 8.298, 18.876], [6.537, 2.942, 22.422], [8.417, 9.812, 15.461], [2.378, 9.19, 13.869], [1.773, 3.009, 17.184], [8.552, 5.319, 17.402], [9.054, 6.622, 19.586], [6.15, 7.166, 11.749], [2.851, 4.546, 14.483], [6.003, 2.957, 15.828], [4.377, 1.688, 15.566], [9.475, 6.63, 15.281], [1.131, 4.452, 13.902], [6.708, 4.207, 14.279], [8.512, 8.148, 17.405], [6.397, 7.119, 19.277], [9.805, 8.453, 15.517], [4.363, 8.235, 14.237], [0.393, 4.887, 16.864], [3.285, 1.452, 17.463], [4.668, 9.218, 15.762], [4.727, 6.483, 14.622]]}, "run_times": ["melt and quench of 2 cells with the learned potential PET-MAD, 64 runs (164 atoms): 2,065 to 4,685 s each on 4 vCPUs (AMD EPYC, Intel Xeon).", "r²SCAN relaxation, 128 runs (164 atoms): 97 to 764 s each on 16 vCPUs (AMD EPYC, Intel Xeon).", "HSE06 single point, 4 runs (164 atoms): 404 to 773 s each on 16 vCPUs (AMD EPYC, Intel Xeon)."]}